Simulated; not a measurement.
{"formula": "Bi2Fe4O9", "space_group": "Pbam", "property": "relaxed structure and ground state", "method": {"name": "HSEsol", "program": "dft", "in_general": "The crystal is relaxed with density functional theory in a plane-wave PAW code, using HSEsol, a hybrid of PBEsol with a quarter of exact exchange at short range, with spin. DFT starts from a learned potential's guess (PET-MAD or PET-OMat) where that lies near the starting structure, and from the starting structure too where the guess goes far. A few collinear magnetic orders are tried wherever a moment survives, and the relaxation keeps the starting symmetry unless such an order lowers it. All this is at 0 K, for perfectly ordered crystals, without zero-point energy, spin–orbit coupling, a Hubbard U or long-range dispersion forces. Here r²SCAN relaxes each crystal first and searches its magnetic orders. HSEsol then relaxes it again on a coarser k-mesh, and its energy is corrected to the usual mesh by the change that r²SCAN shows between the two. In HSE06, where we tested it, that leaves an error of about 2 meV per atom in an insulator, and up to 20 in a metal. Where both functionals give a crystal no moments and a gap of over 0.15 eV, and r²SCAN shows that the coarser mesh displaces its structure, that is corrected in the same way.", "caveats": ["Spin–orbit coupling, which is left out, may narrow this gap. In our tests on 266 insulators with bismuth, pooled over methods from PBE and r²SCAN to hybrids and G₀W₀, it took 0.45 eV off the gap in the median, and up to 1.7.", "HSEsol keeps HSE06's screening length, which HSE06's authors chose partly by its agreement with 13 solids' measured band gaps, and this crystal may have been among them."]}, "values": {"volume_Å3_per_atom": 13.24, "density_g_per_cm3": 6.57, "formation_energy_eV_per_atom": -1.591, "band_gap_eV": 3.49, "least_direct_gap_eV": 3.5, "magnetic_order": "antiferromagnetic", "net_spin_moment_μB_per_formula_unit": 0.0, "largest_atomic_spin_moment_μB": 3.96}, "structure": {"cell": {"a": 7.943, "b": 8.373, "c": 5.97}, "sites": [["Bi", "4g", 0.1797, 0.3242, 0], ["Fe", "4e", 0, 0, 0.2595], ["Fe", "4h", 0.1471, 0.6635, 0.5], ["O", "2d", 0, 0.5, 0.5], ["O", "4g", 0.1506, 0.0687, 0], ["O", "4h", 0.1346, 0.0924, 0.5], ["O", "8i", 0.1299, 0.7936, 0.2415]], "relaxed_in": "HSEsol", "starting_structure": "a measured one from the Crystallography Open Database", "before_relaxation": {"space_group": "Pbam", "cell": {"a": 7.905, "b": 8.428, "c": 6.005}, "sites": [["Bi", "4g", 0.1761, 0.3285, 0], ["Fe", "4e", 0, 0, 0.257], ["Fe", "4h", 0.149, 0.666, 0.5], ["O", "2d", 0, 0.5, 0.5], ["O", "4g", 0.143, 0.085, 0], ["O", "4h", 0.137, 0.082, 0.5], ["O", "8i", 0.127, 0.802, 0.243]]}}, "measured": ["Measured at an unlisted temperature: a = 7.905 Å, b = 8.428 Å and c = 6.005 Å (Niizeki and Wachi, Zeitschrift für Kristallographie 127, 173, 1968; COD 9008148). The relaxed volume is 0.8% smaller. In the measured cell, the relaxed fractional coordinates put every atom within 0.15 Å of its measured place."], "notes_on_the_results": {"notes": ["Relaxed Bi₂Fe₄O₉: space group Pbam, 30 atoms in the primitive cell, 13.24 Å³ per atom, 6.57 g/cm³", "Neighbours: Bi has 6 O (3 at 2.11 to 2.15, 1 at 2.45 and 2 at 3.02 Å) [4 more O at 3.58 to 3.62 Å]. Fe1 has 6 O (2 at 1.95, 2 at 2.02 and 2 at 2.04 Å) [FeO₆ octahedron, angles 81 to 97°]. Fe2 has 4 O (1 at 1.80, 1 at 1.83 and 2 at 1.89 Å) [FeO₄ tetrahedron, angles 105 to 113°]. O1 has 2 Fe at 1.80 Å (180° apart). O2 has 2 Fe at 2.04 Å and 2 Bi at 2.15 and 2.45 Å. O3 has 3 Fe (1 at 1.83 and 2 at 1.95 Å). O4 has 2 Fe at 1.89 and 2.02 Å and 2 Bi at 2.11 and 3.02 Å. The shortest Fe–Fe distance is 2.87 Å and Bi–Fe 3.32 Å.", "DFT ends in this structure both from the starting structure and from a learned potential's guess. Those two relaxations were in r²SCAN, from whose result HSEsol went on.", "Formation energy: −1.591 eV per atom, from rhombohedral Bi (space group R-3m), ferromagnetic bcc Fe (space group Im-3m) and O₂ molecules.", "Magnetism: antiferromagnetic, with no net moment. Spins are parallel out to 2.87 Å, and opposed in all of the Fe1–Fe1 pairs at 3.10 Å and in half of the Fe1–Fe2 pairs at 3.37 Å. The pairs that O bridges at over 140° are Fe–O–Fe at 3.60 Å (180°), all opposed. The moments within atomic spheres, whose radii are about 0.4 of each atom's shortest bond and so grow with it, are Fe1 ±3.96; Fe2 ±3.69; O3 ±0.06; O4 ±0.18 and ±0.03 μB. r²SCAN searched the magnetic orders from 46 collinear starts, and its best with opposed spins was then relaxed in HSEsol, as were parallel spins. In HSEsol it lies 200 meV per Fe below them. In r²SCAN itself, the best order with opposed spins lies 284 meV per Fe below parallel spins.", "This order shifts atoms by up to 0.01 Å, which is averaged out in the structure above. Before that averaging, Fe1 has 6 O at 1.95 to 2.04 Å.", "r²SCAN had relaxed the crystal to 13.55 Å³ per atom.", "Band gap (HSEsol): 3.49 eV, indirect. The least direct gap is 3.50 eV. That is in the zone of the magnetic cell, which is twice as large as the crystal's primitive cell and folds its bands. Spin–orbit coupling, which is left out, may narrow this gap. In our tests on 266 insulators with bismuth, pooled over methods from PBE and r²SCAN to hybrids and G₀W₀, it took 0.45 eV off the gap in the median, and up to 1.7. On this structure r²SCAN's gap is 1.58 eV, and its least direct gap is 1.59 eV."]}, "run_times": {"this_calculation": ["The learned potential PET-OMat, first guess at the structure, which DFT may not use (30 atoms): 10 s on 4 vCPUs (AMD EPYC).", "r²SCAN single point, 22 runs: from 9 s (30 atoms, 36 k-points, light settings) to 2.6 min (30 atoms, 36 k-points, spin-polarised, light settings) on 4 vCPUs, summing to 17 min.", "r²SCAN single point, 30 runs (spin-polarised): from 8 s (30 atoms, 36 k-points, light settings) to 2.0 min (60 atoms, 54 k-points) on 16 vCPUs, summing to 12 min.", "r²SCAN single point, 6 runs (60 atoms, spin-polarised, light settings): from 3 s to 4 s (both of those: 18 k-points) on one H100 GPU, summing to 21 s.", "r²SCAN relaxation, 2 runs (54 k-points, spin-polarised): 36 s (30 atoms, 6 steps) and 2.1 min (60 atoms, 2 steps) on 16 vCPUs (Intel Xeon).", "r²SCAN relaxation, 3 runs (spin-polarised, 6 steps): from 33 s (30 atoms, 24 k-points) to 2.4 min (60 atoms, 16 k-points) on 4 vCPUs, summing to 5.3 min.", "r²SCAN relaxation (60 atoms, 24 k-points, spin-polarised, 8 steps): 9 s on one H100 GPU.", "HSEsol single point, 2 runs (60 atoms, 4 k-points, spin-polarised): 5.5 to 11 min each on 32 vCPUs.", "HSEsol single point, 2 runs (30 atoms, 8 k-points, spin-polarised): 2.7 to 4.6 min each on 16 vCPUs (AMD EPYC).", "PBEsol+U single point (60 atoms, 4 k-points, spin-polarised): 7 s on 16 vCPUs (AMD EPYC).", "PBEsol+U single point (30 atoms, 8 k-points, spin-polarised): 17 s on 4 vCPUs (Intel Xeon 6975P-C).", "HSEsol relaxation (60 atoms, 4 k-points, spin-polarised, 8 steps): 25 min on 32 vCPUs (AMD EPYC).", "HSEsol relaxation (30 atoms, 8 k-points, spin-polarised, 5 steps): 10 min on 16 vCPUs (AMD EPYC).", "r²SCAN single point with band energies, 2 runs (60 atoms, 75 k-points, spin-polarised): 2.4 min (bands at 27 k-points) and 2.5 min (bands at 40 k-points) on 16 vCPUs (AMD EPYC).", "HSEsol single point with band energies (60 atoms, 8 k-points, bands at 1 k-point, spin-polarised): 9.6 min on 32 vCPUs (AMD EPYC).", "Together these used 39 vCPU-hours and 30 s of an H100."]}}